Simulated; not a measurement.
{"formula": "Ti12In3Ga", "space_group": "P4/mmm", "property": "magnetic moments under pressure", "method": {"name": "r²SCAN, from cells of slightly less and more volume with the shape and atoms relaxed, at 0 K", "program": "dft", "known_error": "In our tests of r²SCAN on three strongly magnetic metals, the net moment's fall with pressure was within 12% of the measured one in two of them, but three times too small in YFe₂, and in 29 crystals whose d ln m/d ln V was 1 or more, another meta-GGA found no magnetic order in half, and typically differed by a factor of two in the rest."}, "notes": ["The remaining notes are on the crystal's structure and ground state.", "r²SCAN can give a metal moments that are too large, or that the real one lacks, and can choose the wrong order."], "values": {"log_moment_slope_with_log_volume": 0.8, "hydrostatic_bulk_modulus_GPa": 102}, "structure": {"cell": {"a": 4.18, "c": 16.681}, "sites": [["Ti", "1a", 0, 0, 0], ["Ti", "1b", 0, 0, 0.5], ["Ti", "2g", 0, 0, 0.2568], ["Ti", "4i", 0, 0.5, 0.1279], ["Ti", "4i", 0, 0.5, 0.3829], ["In", "1c", 0.5, 0.5, 0], ["In", "2h", 0.5, 0.5, 0.2551], ["Ga", "1d", 0.5, 0.5, 0.5]], "relaxed_in": "r²SCAN", "starting_structure": "a calculated one from the Alexandria database"}, "ground_state": {"method": "r²SCAN", "program": "dft", "energy_above_hull_meV_per_atom": 12, "magnetic_order": "ferromagnetic"}, "notes_on_the_results": {"notes": ["With 2% less and more volume (steps of 0.02 in ln V), and the shape and atoms relaxed, in the same magnetic order, the pressure changes by +2.11 and −1.96 GPa, which is a bulk modulus of 102 GPa. Each 1% of volume changes a by 0.34% and c by 0.33%.", "The integral of the spin density's size, which is 1.18 μB per atom, changes by −1.71% when squeezed and by +1.50% when stretched, so d ln m/d ln V is 0.80. The net moment changes by −0.276 and +0.237 μB per formula unit."]}, "run_times": {"this_property": ["r²SCAN relaxation in a fixed cell, 7 runs (16 atoms, 288 k-points, spin-polarised): from 39 s (2 steps) to 94 s (3 steps) on 16 vCPUs (Intel Xeon), summing to 7.2 min."]}}